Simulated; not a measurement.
{"material": "amorphous Sb₂₉Ge₂₀Te₄₄Se₇", "family": "infrared chalcogenide glasses", "design": {"base": "Te", "second": "Se", "second_percent": 7, "third": "Sb", "third_percent": 29, "fourth": "Ge", "fourth_percent": 20}, "nominal_atomic_percent": {"Ge": 20.0, "Sb": 29.0, "Se": 7.0, "Te": 44.0}, "method": "One cell of this glass, which learned potentials quenched from the melt and DFT then relaxed. One cell's values scatter about the glass's. The melts were cooled under a load, which was chosen to bring six trial glasses near their measured densities. So fast a quench leaves more disorder than a real glass has, and the composition may really crystallise or unmix. The cells were relaxed in r²SCAN+rVV10 at one k-point, without spin, first by VASP and then more tightly by our DFT code, which moved this cell's atoms by up to 0.43 Å. The density, the neighbours, the spectrum and HSE06's levels are our DFT code's, of the cells as it left them. The moduli, the formation energy and any dielectric constant are VASP's, of the cells as VASP had left them. A cell counts as relaxed if no force is over 0.15 eV/Å. A learned potential proposes how the ions follow a strain or a field, and directions in which it slides are pinned. That can leave one cell's modulus a fifth too high. The moduli are Voigt's averages, an upper bound. Neighbours are counted within 0.4 Å of the sum of their covalent radii but not across four-membered rings, and their means are over the atoms. The mean bond length averages each kind of bond's median. The formation energy is from the elements' crystals and molecules, whose runs had their own cutoff and k-meshes, with no correction. The electrons' responses are plain r²SCAN's. The spectrum is our DFT code's, of independent electrons on a 2×2×2 mesh, with the empty bands raised by HSE06's shift. Tauc's line is fitted where α is 100,000 to 400,000 per cm. The index is at 1550 nm, from that spectrum alone. The index leaves out the defects' absorption, below the Tauc gap or under 0.25 eV in r²SCAN. A nearly gapless cell's index can be a fifth from the others'. In plain r²SCAN this cell's gap is 0.45 eV at Γ, but 0.17 eV on the spectrum's mesh, so a gap at Γ overstates its band gap.", "check_against_measurements": {"summary": "Against measurements on chalcogenide films and glasses, this method's mean error, and its root-mean-square error in a change, were: density 3% low and 4% (32 cases, and 1 with no value); Young's modulus 14% low and 20% (32 cases); index 7% high and 11% (18 cases); dielectric constant κ 4% high and 24% (8 cases, and 2 with no value); Tauc gap 22% low and 29% (27 cases). Over amorphous materials of all sorts, they were 1% high and 2% for 50 bond lengths, and 1% high and 13% for 53 coordination numbers. Between like materials the Tauc gap did no better than predicting no change. There were too few cases to judge dielectric constant κ. No formation energy or thermal conductivity was compared. The check didn't have our DFT code's relaxation, spectra and levels, so the errors with those are untested.", "properties": {"density": {"bar": "met", "least_change_taken_as_resolved": "10%"}, "Young's modulus": {"bar": "missed, with an error in a change of 20%, against a bar of 13% and 44% for predicting no change", "least_change_taken_as_resolved": "22%"}, "refractive index": {"bar": "missed, with an error in a change of 11%, against a bar of 3.5% and 22% for predicting no change", "least_change_taken_as_resolved": "13%"}, "mean bond length": {"bar": "missed, with an error in a change of 2.7% among films, against a bar of 2% and 22% for predicting no change", "least_change_taken_as_resolved": "4%"}, "mean coordination number": {"bar": "missed, with an error in a change of 13% (15% among films), against a bar of 10% and 69% for predicting no change", "least_change_taken_as_resolved": "17%"}}, "failed": {"Tauc gap, between like materials": "an error in a change of 29%, against a bar of 9% and 24% for predicting no change"}}, "atoms_in_the_cell": {"Ge": 20, "Sb": 30, "Se": 7, "Te": 45}, "density_g_per_cm3": 5.671, "youngs_modulus_gpa": null, "mean_coordination": 2.706, "mean_bond_length_angstrom": 2.787, "formation_energy_ev_per_atom": 0.021, "refractive_index": 4.922, "tauc_gap_ev": 0.559, "bulk_modulus_gpa": null, "shear_modulus_gpa": null, "hse06_gap_between_levels_at_gamma_ev": 0.649, "failures": ["It gave no response to a field. As VASP had left it, its Born charges missed their sum rule by over 0.1 e an atom, as a stalled run's can, and it is left out."], "structure_from_the_learned_potential": {"cubic_cell_side_angstrom": 14.853, "positions_angstrom": {"Ge": [[14.706, 2.134, 2.649], [5.308, 12.915, 4.77], [11.546, 14.54, 11.868], [14.122, 2.814, 13.856], [8.545, 10.806, 5.172], [2.141, 2.916, 6.443], [9.553, 8.902, 1.605], [12.644, 5.688, 2.963], [3.058, 1.452, 4.695], [3.611, 1.761, 14.608], [10.892, 2.087, 0.587], [0.568, 9.986, 8.18], [13.45, 2.238, 6.344], [13.307, 4.214, 10.166], [13.387, 8.555, 2.698], [3.732, 8.477, 0.354], [3.676, 14.07, 11.663], [10.345, 3.264, 9.246], [10.179, 4.877, 13.096], [1.993, 8.656, 4.693]], "Sb": [[1.879, 11.994, 11.466], [8.09, 13.966, 7.472], [2.172, 6.319, 9.118], [12.418, 10.759, 10.214], [13.855, 6.757, 13.283], [9.64, 12.37, 9.291], [1.306, 14.763, 3.414], [13.223, 0.347, 9.878], [5.602, 10.745, 1.793], [3.788, 10.001, 10.601], [13.355, 12.771, 8.294], [11.612, 14.574, 3.243], [11.905, 8.584, 8.325], [1.294, 13.776, 0.202], [7.015, 0.888, 1.473], [9.75, 4.435, 5.004], [6.737, 2.221, 12.111], [7.683, 10.19, 9.457], [13.391, 10.097, 6.376], [6.947, 8.932, 13.293], [6.219, 3.08, 5.617], [10.732, 10.985, 12.916], [2.755, 2.378, 9.96], [3.875, 4.226, 7.964], [0.04, 10.158, 14.576], [11.765, 12.016, 1.793], [8.045, 5.779, 8.271], [2.544, 5.331, 2.897], [7.042, 5.96, 1.863], [5.758, 6.564, 11.931]], "Se": [[3.72, 6.894, 4.605], [13.04, 0.717, 1.109], [10.324, 6.457, 3.459], [0.754, 1.494, 7.752], [4.7, 0.125, 5.832], [3.382, 14.642, 1.479], [4.297, 0.3, 9.607]], "Te": [[14.225, 7.662, 5.136], [5.595, 14.595, 13.407], [7.299, 12.787, 3.081], [3.076, 8.026, 12.552], [8.719, 6.873, 14.594], [2.674, 8.652, 7.358], [11.105, 10.081, 3.79], [12.614, 4.908, 0.216], [1.695, 0.707, 12.815], [11.216, 2.166, 12.701], [9.076, 13.587, 11.757], [6.207, 11.814, 6.991], [11.303, 1.082, 7.95], [4.612, 5.923, 0.421], [6.931, 5.83, 5.506], [8.162, 4.906, 11.248], [3.545, 11.279, 3.76], [8.211, 1.868, 3.908], [9.264, 8.898, 7.24], [5.659, 7.347, 9.237], [11.076, 5.192, 7.449], [12.915, 12.981, 13.49], [1.109, 7.806, 1.065], [2.769, 11.514, 14.282], [14.818, 9.262, 10.698], [9.119, 8.743, 11.442], [14.46, 5.671, 8.212], [0.496, 4.423, 11.958], [1.351, 12.502, 8.369], [7.085, 8.645, 3.091], [0.588, 4.184, 4.792], [9.479, 14.629, 0.612], [4.406, 3.087, 3.065], [11.839, 6.266, 11.306], [14.506, 11.224, 2.358], [7.535, 3.21, 14.695], [11.998, 3.145, 3.757], [8.692, 11.109, 0.223], [4.271, 3.602, 12.124], [5.944, 11.349, 11.763], [13.733, 14.575, 5.252], [10.14, 12.885, 5.832], [1.367, 3.285, 0.748], [7.693, 2.875, 8.263], [12.051, 8.927, 14.549]]}}, "structure_relaxed_by_dft": {"cubic_cell_side_angstrom": 14.946, "positions_angstrom": {"Ge": [[0.089, 1.816, 2.896], [4.763, 13.023, 4.804], [11.903, 14.541, 11.964], [14.415, 2.597, 14.017], [8.251, 11.205, 5.116], [2.326, 2.943, 6.461], [9.647, 9.058, 1.786], [12.61, 5.674, 2.712], [3.482, 1.56, 4.809], [3.563, 1.659, 14.706], [10.942, 2.05, 0.542], [0.518, 9.977, 8.154], [13.749, 2.263, 6.454], [13.259, 4.202, 10.446], [13.638, 7.973, 2.88], [3.71, 8.602, 0.284], [3.707, 14.165, 11.691], [10.601, 3.479, 9.209], [10.031, 4.789, 13.154], [2.058, 8.508, 4.81]], "Sb": [[1.848, 12.1, 11.422], [7.52, 14.08, 7.844], [2.139, 6.266, 9.266], [12.427, 11.039, 10.172], [13.895, 6.741, 13.5], [9.652, 12.654, 9.234], [1.927, 14.7, 3.681], [13.458, 0.281, 9.874], [5.539, 10.848, 1.545], [3.718, 9.985, 10.71], [13.431, 12.913, 8.125], [11.593, 14.837, 3.368], [11.964, 8.733, 8.46], [1.006, 13.876, 0.205], [7.001, 0.947, 1.447], [9.932, 4.556, 5.054], [6.597, 2.082, 12.141], [7.746, 10.384, 9.469], [13.492, 9.903, 6.304], [7.001, 8.854, 13.309], [6.47, 3.213, 5.609], [10.812, 10.94, 13.133], [2.75, 2.491, 10.052], [3.942, 4.323, 8.065], [14.732, 10.174, 14.902], [11.851, 12.315, 1.995], [8.239, 6.147, 8.169], [2.702, 5.331, 2.976], [7.091, 6.091, 1.803], [5.839, 6.575, 11.835]], "Se": [[3.775, 6.73, 4.879], [12.956, 0.602, 1.159], [10.38, 6.478, 3.346], [0.996, 1.32, 7.583], [5.389, 0.634, 5.898], [3.344, 14.488, 1.477], [4.329, 0.434, 9.697]], "Te": [[14.31, 7.315, 5.392], [5.651, 14.584, 13.473], [6.996, 12.809, 3.162], [2.952, 8.057, 12.653], [8.872, 6.851, 14.667], [2.659, 8.599, 7.534], [10.788, 10.527, 3.939], [12.636, 4.768, 0.187], [1.7, 0.666, 12.891], [11.408, 2.051, 12.753], [9.437, 13.512, 11.965], [5.819, 11.885, 7.172], [11.529, 1.219, 8.037], [4.651, 6.084, 0.34], [7.294, 6.213, 5.5], [8.143, 4.901, 11.242], [3.475, 10.806, 3.421], [8.352, 2.258, 3.633], [9.372, 9.064, 7.357], [5.82, 7.625, 9.187], [11.279, 5.435, 7.409], [13.495, 12.86, 13.246], [0.993, 7.862, 1.278], [2.513, 11.685, 14.205], [14.803, 9.474, 10.684], [9.19, 8.913, 11.53], [14.61, 5.365, 8.392], [0.402, 4.374, 12.175], [1.302, 12.476, 8.101], [7.023, 8.764, 2.918], [0.7, 4.073, 4.766], [9.435, 14.736, 0.642], [4.58, 3.211, 3.039], [11.845, 6.341, 11.557], [14.602, 11.639, 2.406], [7.425, 3.178, 14.654], [12.271, 3.303, 3.8], [8.792, 11.135, 0.182], [4.178, 3.536, 12.33], [5.889, 11.247, 11.921], [13.808, 14.785, 5.165], [9.521, 13.419, 5.919], [1.446, 3.17, 0.851], [8.027, 2.973, 8.114], [12.116, 8.816, 14.857]]}}, "structure_as_vasp_had_left_it": {"cubic_cell_side_angstrom": 14.94, "positions_angstrom": {"Ge": [[14.901, 1.891, 2.742], [4.827, 13.092, 4.793], [11.863, 14.551, 11.959], [14.626, 2.364, 13.725], [8.356, 11.113, 5.128], [2.188, 2.985, 6.475], [9.668, 8.989, 1.725], [12.439, 5.792, 2.677], [3.269, 1.54, 4.813], [3.616, 1.58, 14.696], [11.026, 2.104, 0.593], [0.509, 9.973, 8.152], [13.614, 2.386, 6.434], [13.249, 4.237, 10.333], [13.549, 8.097, 2.832], [3.653, 8.616, 0.31], [3.932, 14.011, 11.663], [10.602, 3.489, 9.258], [10.146, 4.842, 13.2], [2.044, 8.536, 4.823]], "Sb": [[1.844, 12.046, 11.359], [7.683, 14.103, 7.688], [2.124, 6.224, 9.324], [12.423, 11.072, 10.156], [13.925, 6.737, 13.47], [9.63, 12.628, 9.285], [1.693, 14.722, 3.578], [13.41, 0.324, 9.864], [5.573, 10.872, 1.601], [3.761, 9.95, 10.653], [13.467, 12.942, 8.107], [11.615, 14.774, 3.393], [11.939, 8.777, 8.393], [1.06, 13.834, 0.168], [7.025, 0.939, 1.488], [9.828, 4.525, 5.066], [6.725, 2.098, 12.205], [7.725, 10.379, 9.483], [13.465, 10.017, 6.262], [6.993, 8.924, 13.338], [6.309, 3.248, 5.668], [10.821, 10.968, 13.091], [2.897, 2.364, 10.066], [3.907, 4.278, 8.039], [14.761, 10.209, 14.841], [11.919, 12.219, 2.041], [8.149, 6.021, 8.264], [2.602, 5.315, 2.934], [7.051, 6.09, 1.839], [5.846, 6.569, 11.965]], "Se": [[3.702, 6.709, 4.831], [13.016, 0.572, 1.182], [10.154, 6.449, 3.305], [0.821, 1.505, 7.73], [5.145, 0.586, 5.945], [3.341, 14.461, 1.484], [4.563, 0.362, 9.707]], "Te": [[14.233, 7.407, 5.333], [5.753, 14.596, 13.562], [7.068, 12.844, 3.173], [2.999, 8.031, 12.605], [8.808, 6.88, 14.669], [2.648, 8.55, 7.559], [10.971, 10.341, 3.96], [12.744, 4.779, 0.225], [1.818, 0.551, 12.802], [11.48, 2.081, 12.78], [9.368, 13.57, 11.982], [5.967, 11.901, 7.065], [11.434, 1.2, 8.052], [4.591, 6.078, 0.392], [7.164, 6.157, 5.568], [8.199, 4.9, 11.306], [3.456, 10.755, 3.41], [8.261, 2.135, 3.817], [9.324, 9.078, 7.338], [5.766, 7.518, 9.274], [11.222, 5.428, 7.42], [13.473, 12.852, 13.23], [0.971, 7.85, 1.205], [2.541, 11.611, 14.166], [14.825, 9.549, 10.742], [9.163, 8.905, 11.526], [14.527, 5.598, 8.365], [0.451, 4.337, 12.027], [1.341, 12.481, 8.109], [7.075, 8.775, 2.946], [0.584, 4.161, 4.79], [9.504, 14.772, 0.705], [4.47, 3.165, 3.069], [11.859, 6.357, 11.521], [14.698, 11.623, 2.405], [7.492, 3.216, 14.739], [12.175, 3.373, 3.756], [8.846, 11.151, 0.203], [4.269, 3.511, 12.333], [5.874, 11.315, 11.905], [13.828, 14.864, 5.234], [9.77, 13.259, 5.914], [1.437, 3.115, 0.734], [7.935, 2.987, 8.161], [12.124, 8.817, 14.744]]}}, "notes_on_the_results": {"why_null": "Values of youngs_modulus_gpa, bulk_modulus_gpa and shear_modulus_gpa that aren't known to be sound are left out."}, "run_times": ["melt and quench on a learned NEP in LAMMPS, and an anneal on PET-MAD-S 1.6, 6 runs (98 to 102 atoms): 990 to 1,263 s each on 4 vCPUs (AMD EPYC).", "r²SCAN+rVV10 relaxation in our DFT code, 6 runs (98 to 102 atoms): 95 to 246 s each on 8 vCPUs (AMD EPYC).", "r²SCAN optical spectrum and HSE06 levels in our DFT code, 6 runs (98 to 102 atoms): 132 to 306 s each on 16 vCPUs (AMD EPYC, Intel Xeon)."]}